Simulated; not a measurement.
{"formula": "CaMg3Pd2", "space_group": "P6/mmm", "property": "orbital make-up of the electronic states", "method": {"name": "r²SCAN, with Löwdin's projections of the states", "program": "our DFT code", "known_error": "In our tests on 61 crystals, our DFT code and VASP agreed within 0.05 eV on a centre and 1 point on a share nine times in ten, but another choice of orbitals often changes a share by 10 to 60% of itself, and typically moves a centre by 0.1 eV, or by 0.3 for an early metal's d and 0.7 for a metal's p."}, "notes": ["Our DFT code projects the states on free atoms' orbitals, made orthogonal by Löwdin's method, and our own script averages over energy, so counts and shares are approximate.", "A shell's centre is the mean energy of the middle 80% of its filled states, over all its element's atoms, and its marks are the means around their 10% and 90% points. Its count includes its share of the bonds, so a formally empty shell has one too.", "Energies are from the Fermi level, and states are counted down to −12 eV. A shell may have gaps between its marks, so its centre is a mean and needn't be a level. Weight in a distant band can pull a mark far out, and the centre too.", "Densities of states are of both spins, and are converged to about 5%, except beside narrow peaks and in dips. Those at the Fermi level are averaged over about 0.1 eV, so beside a steep edge they take in its tail.", "The empty d shell of Ca is projected on for the shares, and not for the counts.", "The d shell of Ca is wide enough to take in part of the neighbours' states, so its weight at the Fermi level can be too high."], "caution": "Some of these results are doubtful; see the notes after them.", "values": {"filled_shells": {"Pd 4d": {"electrons_per_atom": 9.7, "centre_eV": -3.1, "lower_mark_eV": -3.9, "upper_mark_eV": -2.2}}, "states_at_the_fermi_level_per_eV_per_atom": 0.35, "mean_states_per_eV_per_atom_in_ranges_from_the_fermi_level": {"−1.5 to 0 eV": 0.34, "−0.3 to 0 eV": 0.34, "0 to 0.3 eV": 0.4, "0 to 1.5 eV": 0.46}, "shares_at_the_fermi_level_percent": {"Ca 3d": 21, "Pd 4d": 10, "the rest": 69}, "states_at_the_fermi_level_per_eV_per_atom_of_its_element": {"Ca 3d": 0.44, "Pd 4d": 0.1}}, "structure": {"cell": {"a": 5.849, "c": 4.221}, "sites": [["Ca", "1a", 0, 0, 0], ["Mg", "3g", 0.5, 0, 0.5], ["Pd", "2c", "1/3", "2/3", 0]], "relaxed_in": "r²SCAN", "starting_structure": "a calculated one from the Alexandria database"}, "ground_state": {"method": "r²SCAN", "program": "our DFT code", "energy_above_hull_meV_per_atom": 62, "magnetic_order": "ferromagnetic", "kind_of_order_is_decided_in_this_method": false}, "notes_on_the_results": {"notes": ["Within 1.5 eV of the Fermi level the density of states, per eV and atom and averaged over about 0.1 eV, is highest (0.51) at +0.50 eV. Within 1.5 eV of the Fermi level it is lowest (0.31) at −0.80 eV.", "The rest of the states lies in shells that aren't named, such as most elements' outer s, or in no orbital, as between the atoms. At the Fermi level it is so large that the named shells are a poor description. Most metals' empty p shells aren't projected on, so their neighbours' counts and shares take in part of that weight.", "The remaining notes are on the crystal's structure and ground state.", "The magnetic order is undecided, since no order with opposed spins was tried. DFT often gives a metal weak moments that the real one lacks, so this one's may not be real."]}, "run_times": {"this_property": ["Our DFT code, r²SCAN single point with density of states, 6 runs (6 atoms, 2,704-point k-mesh for the density of states, spin-polarised): from 20 s (441 k-points) to 37 s (1,573 k-points) on 16 vCPUs (AMD EPYC), summing to 2.6 min.", "Of these, the runs added for the analysis of the shells (methods run: r²SCAN) used 21 vCPU-minutes.", "Of these, the runs added for the analysis of the Fermi level (methods run: r²SCAN) used 21 vCPU-minutes.", "A calculation may also rest on runs that weren't added for it."]}}